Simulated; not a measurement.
{"formula": "Ca8Pt2Si", "space_group": "Cm", "property": "orbital make-up of the electronic states", "method": {"name": "r²SCAN, with Löwdin's projections of the states", "program": "our DFT code", "known_error": "In our tests on 61 crystals, our DFT code and VASP agreed within 0.05 eV on a centre and 1 point on a share nine times in ten, but another choice of orbitals often changes a share by 10 to 60% of itself, and typically moves a centre by 0.1 eV, or by 0.3 for an early metal's d and 0.7 for a metal's p."}, "notes": ["Our DFT code projects the states on free atoms' orbitals, made orthogonal by Löwdin's method, and our own script averages over energy, so counts and shares are approximate.", "A shell's centre is the mean energy of the middle 80% of its filled states, over all its element's atoms, and its marks are the means around their 10% and 90% points. Its count includes its share of the bonds, so a formally empty shell has one too.", "Energies are from the Fermi level, and states are counted down to −12 eV, or −17 for Si 3p. A shell may have gaps between its marks, so its centre is a mean and needn't be a level. Weight in a distant band can pull a mark far out, and the centre too.", "Densities of states are of both spins, and are converged to about 5%, except beside narrow peaks and in dips. Those at the Fermi level are averaged over about 0.1 eV, so beside a steep edge they take in its tail.", "The rest of the states lies in shells that aren't named, such as most elements' outer s, or in no orbital, as between the atoms. Most metals' empty p shells aren't projected on, so their neighbours' counts and shares take in part of that weight.", "The empty d shell of Ca is projected on for the shares, and not for the counts.", "The d shell of Ca is wide enough to take in part of the neighbours' states, so its weight at the Fermi level can be too high.", "These states are calculated without spin–orbit coupling, which would split Pt 5d."], "structure": {"cell": {"a": 8.947, "b": 13.139, "c": 5.837, "beta": 105.44}, "sites": [["Ca", "2a", 0, 0, 0], ["Ca", "2a", 0.2675, 0, 0.6116], ["Ca", "4b", 0.1284, 0.2704, 0.8018], ["Ca", "4b", 0.3326, 0.3663, 0.3762], ["Ca", "4b", 0.4344, 0.1339, 0.2004], ["Pt", "4b", 0.1375, 0.1856, 0.3081], ["Si", "2a", 0.6315, 0, 0.9319]], "relaxed_in": "r²SCAN", "starting_structure": "a calculated one from the Alexandria database"}, "values": {"filled_shells": {"Pt 5d": {"electrons_per_atom": 9.5, "centre_eV": -3.1, "lower_mark_eV": -3.3, "upper_mark_eV": -2.9}, "Si 3p": {"electrons_per_atom": 4.3, "centre_eV": -1.61, "lower_mark_eV": -2.5, "upper_mark_eV": -0.5}}, "states_at_the_fermi_level_per_eV_per_atom": 0.47, "mean_states_per_eV_per_atom_in_ranges_from_the_fermi_level": {"−1.5 to 0 eV": 0.49, "−0.3 to 0 eV": 0.5, "0 to 0.3 eV": 0.47, "0 to 1.5 eV": 0.86}, "shares_at_the_fermi_level_percent": {"Ca 3d": 56, "Si 3p": 8, "Pt 5d": 2, "the rest": 34}, "states_at_the_fermi_level_per_eV_per_atom_of_its_element": {"Ca 3d": 0.37, "Pt 5d": 0.058, "Si 3p": 0.41}}, "ground_state": {"method": "r²SCAN", "program": "our DFT code", "energy_above_hull_meV_per_atom": 108, "magnetic_order": "none"}, "notes_on_the_results": {"notes": ["Within 1.5 eV of the Fermi level the density of states, per eV and atom and averaged over about 0.1 eV, is highest (1.40) at +1.45 eV. Within 1.5 eV of the Fermi level it is lowest (0.32) at the lower end of that range."]}, "run_times": {"this_property": ["Our DFT code, r²SCAN single point with density of states, 2 runs (11 atoms, 175 k-points, 972-point k-mesh for the density of states): 81 s to 2.3 min each on 16 vCPUs.", "Of these, the runs added for the analysis of the shells (methods run: r²SCAN) used 22 vCPU-minutes.", "Of these, the runs added for the analysis of the Fermi level (methods run: r²SCAN) used 36 vCPU-minutes.", "A calculation may also rest on runs that weren't added for it."]}}